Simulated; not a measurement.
{"formula": "Rb2SrCaCl6", "space_group": "P2_1/c", "property": "Bader charges", "method": {"name": "r²SCAN+rVV10, with Bader's analysis of the density", "program": "our DFT code", "known_error": "In our tests on over 100 crystals, our DFT code's and VASP's mean charges of an element differed by 0.01 e in the median, and by about 0.3 e at most, in perchlorates, where our DFT code's match a calculation with all the electrons."}, "notes": ["A Bader charge is not an oxidation state: in a salt it's usually smaller, and in an alloy it also counts how the atoms share the space.", "Our own script averages the atoms' charges, and gives any maximum of the density on a bond between two like atoms of a non-metal or metalloid to those atoms.", "The remaining notes are on the crystal's structure and ground state.", "The gap of a halide in r²SCAN+rVV10 is typically 25 to 35% too narrow, by our tests."], "values": {"mean_charges_e": {"Rb": 0.87, "Sr": 1.62, "Ca": 1.6, "Cl": -0.83}, "mean_basin_volumes_Å3": {"Rb": 28.7, "Sr": 18.3, "Ca": 12.9, "Cl": 36.5}}, "structure": {"cell": {"a": 7.417, "b": 7.785, "c": 13.025, "beta": 124.5}, "sites": [["Rb", "4e", 0.2719, 0.0673, 0.7506], ["Sr", "2a", 0, 0, 0], ["Ca", "2d", 0.5, 0, 0.5], ["Cl", "4e", 0.165, 0.0236, 0.2569], ["Cl", "4e", 0.2487, 0.6936, 0.0466], ["Cl", "4e", 0.3594, 0.2064, 0.048]], "relaxed_in": "r²SCAN+rVV10", "starting_structure": "a calculated one from the Alexandria database"}, "ground_state": {"method": "r²SCAN+rVV10", "program": "our DFT code", "energy_above_hull_meV_per_atom": 19, "magnetic_order": "none"}, "run_times": {"this_property": ["Our DFT code, r²SCAN+rVV10 single point with Bader charges (20 atoms, 72 k-points): 28 s on 16 vCPUs (Intel Xeon)."]}}